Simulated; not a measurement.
{"material": "amorphous SiO₂/largely crystalline HfO₂ with an oxide layer of 75% Nb and 25% Be", "family": "dipole layers between amorphous silica and largely crystalline hafnia", "design": {"dopant": "Nb", "codopant": "Be", "share": 25}, "added_cations_1e14_per_cm2": {"Be": 1.81, "Nb": 5.44}, "method": "Learned potentials made this structure. NEP89 quenched the two films, and PET-MAD relaxed them, and then, with every mass set to 25 u, melted the middle of the stack at 5000 K, held it at 3200 K for 4.5 ps, cooled it to 1400 K in 9 ps and then to 100 K, and relaxed it. r²SCAN at 500 eV (PAW, Γ point, dipole correction) then relaxed it for up to 12 steps, towards 0.12 eV/Å. Atoms tagged 0 stayed where the potentials put them, and those tagged 2 moved as one body. The undoped stacks' and crystalline oxides' values were calculated beforehand in the DFT code, with the same PAW files. A threshold shift is the vacuum step of a blank, which is the same stack with a layer of HfO₂, less this stack's.", "check_against_measurements": "This method missed its check: for six elements, differences between mean shifts were 0.32 V off, where 0.25 was allowed and predicting no change gives 0.44. That supports a large change's direction, and not its size. The other quantities are unchecked. No measured shift was compared for Be. No measured shift was compared for Nb.", "limits": "There is no silicon channel, gate metal or fixed charge, and the layer was put at the interface by hand. The potentials have no explicit long-range electrostatics. PET-MAD's energies favour large dipoles more than r²SCAN's do, so it probably exaggerates differences between layers. The slab's free faces can set its gap. The melt's height is fixed by an assumed volume for each oxide, which the added thickness mostly repeats.", "note": "This is one small glass. Its step scatters from glass to glass by 0.6 to 1.2 V, depending on the layer, so only the mean of many is a prediction. A state's shares are as the DFT code divides it among the atoms, and another division would give other shares.", "zero_of_the_shifts": "The blank only adds HfO₂ to HfO₂, which should shift nothing, yet its vacuum step lies 0.26 ± 0.05 V from that of the stack with no layer, for an unknown cause. So the zero of these shifts is unsure by about that much, and those from the blank were mostly more negative than the measured ones. This layer's mean shift is negative from the blank and positive from the stack with no layer, so the calculation doesn't show which way it moves a threshold.", "threshold_shift_of_all_cells_V": {"mean": -0.161, "standard_error": 0.064, "cells": 128, "mean_from_the_stack_with_no_layer": 0.104}, "r2SCAN": {"vacuum_step_hafnia_less_silica_eV": -0.931, "slab_gap_eV": 3.486, "highest_filled_state_shares": {"O": 0.95, "Si": 0.0, "Hf": 0.05, "Nb": 0.0, "Be": 0.0}, "lowest_empty_state_shares": {"O": 0.32, "Si": 0.01, "Hf": 0.04, "Nb": 0.63, "Be": 0.0}, "threshold_shift_V": -0.123, "largest_force_left_eV_per_angstrom": 0.069, "dopants": {"Be": {"effective_coordination_number": 3.9, "oxygen_bond_angstrom": 1.653, "share_of_its_oxygens_on_Si": 0.12, "share_of_its_oxygens_on_Hf": 0.62}, "Nb": {"effective_coordination_number": 4.48, "oxygen_bond_angstrom": 1.905, "share_of_its_oxygens_on_Si": 0.27, "share_of_its_oxygens_on_Hf": 0.5}}, "Si_O_Si_bridges": 43, "oxygens_on_one_Si": 10, "O_O_bonds": 0}, "structure_from_the_learned_potentials": {"cell_angstrom": [10.5, 10.5, 29.0], "elements": "O Si O O O Si Si Si Si O O Si O O Si O O Si O O O Si O O O O O Si Si Si O O O O O Si O Si O Si O O O Si Si O O O Si Si O O Si O Si O O O O O O Si O O Si O O O O O O Si Hf O O Hf O Hf O Hf O O Hf O Hf O O O O O Hf Hf Hf O O Hf O O O Hf O Hf O Hf O O O O Hf Hf Hf Hf O Hf O O O Hf O O O O O Hf O Hf O O O O Hf O O O O Hf O O O O O Hf O O O Nb O O Nb Nb O O O O Be O Nb O O Nb O O O O O O Be O Nb", "tags": "0001011010000111101011011110001101000101110000011001111010000110010101112222112111222211111122212211222211112211122221122121221111122111212222111111111111111111111111111", "positions_angstrom": [[9.705, 2.914, 5.171], [5.353, 4.503, 6.582], [2.316, 9.972, 5.696], [6.295, 3.55, 10.376], [0.91, 6.389, 7.511], [9.148, 6.076, 11.759], [3.011, 9.93, 14.666], [0.956, 6.766, 5.912], [1.454, 7.006, 11.553], [6.154, 0.969, 7.777], [7.594, 1.298, 5.609], [10.492, 2.656, 8.321], [0.578, 3.699, 7.226], [7.438, 8.59, 10.128], [5.048, 2.62, 10.812], [1.445, 7.192, 9.931], [2.013, 10.239, 10.374], [9.18, 1.547, 5.947], [5.276, 10.032, 9.931], [6.654, 5.392, 6.202], [1.354, 3.296, 11.373], [1.89, 9.856, 11.984], [1.204, 1.643, 8.699], [0.347, 10.176, 12.39], [7.751, 6.303, 12.549], [5.716, 1.517, 11.852], [9.558, 4.531, 11.951], [7.882, 5.614, 7.208], [3.874, 9.891, 6.232], [2.011, 6.292, 8.697], [10.454, 6.945, 12.191], [6.32, 6.225, 9.832], [5.508, 2.968, 6.065], [2.315, 5.676, 11.901], [10.183, 0.298, 5.598], [0.75, 9.684, 6.161], [4.953, 0.424, 5.53], [7.644, 7.136, 9.487], [9.308, 1.839, 7.546], [2.51, 4.351, 10.975], [9.982, 0.072, 9.96], [3.902, 3.624, 11.353], [0.666, 5.363, 5.089], [6.073, 1.426, 6.212], [3.725, 6.947, 6.394], [9.153, 5.271, 6.363], [5.13, 4.514, 8.203], [2.336, 4.843, 9.417], [10.247, 3.3, 11.204], [10.303, 4.247, 5.904], [4.221, 5.457, 5.937], [9.913, 3.374, 9.628], [0.926, 0.096, 9.168], [8.191, 10.431, 11.971], [6.319, 4.698, 9.275], [3.804, 10.355, 7.796], [9.668, 1.962, 11.856], [2.442, 7.147, 5.458], [4.506, 8.368, 6.157], [0.769, 9.697, 7.794], [0.193, 8.203, 5.695], [6.789, 5.404, 13.547], [5.324, 6.043, 13.856], [7.91, 7.113, 7.858], [4.909, 0.551, 8.746], [2.2, 8.28, 12.17], [7.689, 4.542, 8.429], [4.4, 1.869, 9.534], [3.37, 6.848, 7.991], [2.881, 0.018, 13.117], [8.921, 6.45, 10.201], [9.677, 0.385, 11.534], [0.88, 6.6, 23.472], [0.871, 2.598, 21.904], [0.879, 5.123, 22.089], [4.378, 1.346, 23.485], [9.6, 1.32, 20.017], [2.994, 0.074, 17.902], [2.629, 5.449, 23.905], [1.007, 2.219, 19.779], [9.758, 7.514, 15.646], [5.851, 6.775, 16.716], [6.127, 4.009, 22.378], [6.129, 0.198, 23.911], [0.876, 1.343, 23.484], [7.875, 10.376, 22.09], [4.001, 4.999, 16.503], [6.126, 3.671, 20.325], [2.553, 8.687, 20.193], [0.686, 3.7, 18.474], [5.756, 5.308, 18.136], [4.621, 2.279, 19.817], [7.878, 6.599, 23.475], [4.374, 7.846, 21.897], [0.878, 10.378, 22.083], [9.66, 5.082, 18.61], [2.626, 2.64, 23.859], [7.873, 2.599, 21.899], [2.87, 1.209, 19.727], [9.506, 10.467, 18.529], [6.13, 7.889, 23.852], [7.877, 1.347, 23.483], [4.378, 10.374, 22.096], [2.628, 4.007, 22.383], [9.492, 3.874, 20.278], [4.697, 9.56, 18.55], [4.594, 1.486, 17.71], [8.429, 1.728, 17.755], [6.127, 9.261, 22.38], [9.627, 9.264, 22.369], [4.313, 6.69, 15.401], [2.505, 4.713, 18.276], [0.939, 0.694, 18.258], [4.378, 6.594, 23.48], [2.621, 7.892, 23.85], [9.62, 2.643, 23.861], [7.873, 7.849, 21.89], [0.726, 7.857, 19.616], [9.662, 9.16, 20.214], [9.629, 5.454, 23.903], [4.377, 5.123, 22.089], [3.183, 0.509, 15.858], [9.628, 7.894, 23.84], [4.448, 7.944, 19.755], [4.374, 2.595, 21.9], [2.626, 9.26, 22.375], [6.225, 6.636, 19.607], [10.426, 8.704, 17.902], [4.424, 3.761, 18.46], [2.394, 8.697, 17.45], [7.881, 7.825, 19.672], [9.629, 0.199, 23.9], [6.128, 5.447, 23.903], [9.598, 6.616, 19.976], [2.229, 6.691, 15.559], [7.866, 2.581, 19.81], [2.623, 0.197, 23.904], [6.195, 9.025, 20.353], [7.877, 5.126, 22.087], [0.88, 7.848, 21.886], [6.124, 2.64, 23.854], [9.626, 4.011, 22.384], [6.316, 1.14, 19.678], [8.237, 6.723, 17.828], [4.67, 2.606, 14.61], [8.032, 3.162, 16.553], [7.797, 2.244, 14.902], [6.994, 8.417, 15.04], [6.533, 9.76, 11.317], [1.085, 7.961, 16.25], [6.038, 0.258, 14.201], [9.428, 4.323, 16.594], [7.658, 9.51, 18.451], [2.555, 3.795, 20.18], [5.81, 9.189, 14.243], [4.212, 8.769, 14.777], [6.222, 2.023, 13.789], [7.643, 5.532, 14.969], [3.843, 6.267, 18.816], [4.228, 2.874, 16.481], [1.516, 9.254, 14.966], [5.804, 8.8, 12.596], [6.652, 3.874, 13.11], [1.034, 6.262, 18.27], [6.183, 3.719, 16.598], [7.715, 4.19, 18.455], [6.22, 10.103, 19.113], [2.473, 3.102, 16.865], [7.911, 7.137, 15.944]]}, "structure_after_r2SCAN": {"cell_angstrom": [10.5, 10.5, 29.0], "elements": "O Si O O O Si Si Si Si O O Si O O Si O O Si O O O Si O O O O O Si Si Si O O O O O Si O Si O Si O O O Si Si O O O Si Si O O Si O Si O O O O O O Si O O Si O O O O O O Si Hf O O Hf O Hf O Hf O O Hf O Hf O O O O O Hf Hf Hf O O Hf O O O Hf O Hf O Hf O O O O Hf Hf Hf Hf O Hf O O O Hf O O O O O Hf O Hf O O O O Hf O O O O Hf O O O O O Hf O O O Nb O O Nb Nb O O O O Be O Nb O O Nb O O O O O O Be O Nb", "tags": "0001011010000111101011011110001101000101110000011001111010000110010101112222112111222211111122212211222211112211122221122121221111122111212222111111111111111111111111111", "positions_angstrom": [[9.705, 2.914, 5.171], [5.353, 4.503, 6.582], [2.316, 9.972, 5.696], [6.295, 3.541, 10.346], [0.91, 6.389, 7.511], [9.186, 6.11, 11.729], [3.069, 9.979, 14.601], [0.956, 6.766, 5.912], [1.487, 7.028, 11.54], [6.154, 0.969, 7.777], [7.594, 1.298, 5.609], [10.492, 2.656, 8.321], [0.578, 3.699, 7.226], [7.46, 8.603, 10.127], [5.047, 2.622, 10.787], [1.459, 7.206, 9.92], [2.039, 10.244, 10.343], [9.18, 1.547, 5.947], [5.298, 10.036, 9.919], [6.654, 5.392, 6.202], [1.359, 3.307, 11.37], [1.932, 9.88, 11.956], [1.204, 1.643, 8.699], [0.398, 10.217, 12.38], [7.79, 6.369, 12.505], [5.746, 1.526, 11.804], [9.573, 4.562, 11.931], [7.882, 5.614, 7.208], [3.874, 9.891, 6.232], [2.011, 6.292, 8.697], [10.487, 6.976, 12.17], [6.343, 6.227, 9.839], [5.508, 2.968, 6.065], [2.336, 5.69, 11.886], [10.183, 0.298, 5.598], [0.75, 9.684, 6.161], [4.953, 0.424, 5.53], [7.66, 7.151, 9.487], [9.308, 1.839, 7.546], [2.516, 4.358, 10.971], [9.996, 0.085, 9.962], [3.908, 3.627, 11.34], [0.666, 5.363, 5.089], [6.073, 1.426, 6.212], [3.725, 6.947, 6.394], [9.153, 5.271, 6.363], [5.13, 4.514, 8.203], [2.329, 4.842, 9.411], [10.254, 3.317, 11.202], [10.303, 4.247, 5.904], [4.221, 5.457, 5.937], [9.916, 3.38, 9.624], [0.933, 0.097, 9.163], [8.228, 10.43, 11.976], [6.322, 4.706, 9.271], [3.804, 10.355, 7.796], [9.669, 1.981, 11.852], [2.442, 7.147, 5.458], [4.506, 8.368, 6.157], [0.769, 9.697, 7.794], [0.193, 8.203, 5.695], [6.831, 5.464, 13.494], [5.376, 6.12, 13.802], [7.91, 7.113, 7.858], [4.909, 0.551, 8.746], [2.241, 8.303, 12.144], [7.689, 4.542, 8.429], [4.382, 1.868, 9.52], [3.37, 6.848, 7.991], [2.95, 0.058, 13.048], [8.957, 6.466, 10.17], [9.706, 0.401, 11.538], [0.964, 6.698, 23.364], [0.955, 2.695, 21.796], [0.963, 5.221, 21.98], [4.461, 1.444, 23.376], [9.663, 1.411, 19.921], [3.051, 0.174, 17.81], [2.713, 5.547, 23.796], [1.07, 2.339, 19.679], [9.83, 7.57, 15.564], [5.947, 6.85, 16.65], [6.211, 4.107, 22.27], [6.213, 0.295, 23.802], [0.96, 1.44, 23.376], [7.959, 10.474, 21.982], [4.117, 5.085, 16.429], [6.207, 3.778, 20.201], [2.639, 8.803, 20.08], [0.776, 3.813, 18.356], [5.836, 5.38, 18.086], [4.704, 2.361, 19.716], [7.962, 6.696, 23.367], [4.458, 7.944, 21.788], [0.961, 10.476, 21.974], [9.758, 5.193, 18.518], [2.71, 2.737, 23.75], [7.957, 2.697, 21.79], [2.937, 1.333, 19.634], [9.588, 10.577, 18.423], [6.214, 7.986, 23.744], [7.961, 1.445, 23.374], [4.462, 10.472, 21.987], [2.711, 4.105, 22.274], [9.602, 3.955, 20.166], [4.774, 9.67, 18.45], [4.644, 1.589, 17.619], [8.534, 1.852, 17.643], [6.211, 9.358, 22.272], [9.71, 9.361, 22.26], [4.398, 6.78, 15.355], [2.587, 4.825, 18.169], [1.012, 0.811, 18.167], [4.462, 6.691, 23.371], [2.705, 7.989, 23.741], [9.704, 2.741, 23.752], [7.957, 7.946, 21.781], [0.803, 7.974, 19.517], [9.75, 9.268, 20.105], [9.712, 5.552, 23.794], [4.461, 5.22, 21.981], [3.208, 0.574, 15.775], [9.712, 7.992, 23.731], [4.532, 8.049, 19.651], [4.458, 2.693, 21.791], [2.71, 9.358, 22.266], [6.311, 6.743, 19.516], [10.505, 8.809, 17.8], [4.479, 3.857, 18.385], [2.468, 8.796, 17.343], [7.964, 7.935, 19.573], [9.713, 0.297, 23.792], [6.212, 5.545, 23.795], [9.686, 6.722, 19.881], [2.324, 6.729, 15.518], [7.954, 2.682, 19.703], [2.707, 0.295, 23.795], [6.281, 9.136, 20.24], [7.961, 5.224, 21.979], [0.964, 7.946, 21.778], [6.208, 2.738, 23.745], [9.71, 4.109, 22.275], [6.406, 1.243, 19.555], [8.32, 6.83, 17.745], [4.771, 2.655, 14.539], [8.135, 3.289, 16.45], [7.896, 2.352, 14.811], [7.08, 8.474, 14.96], [6.558, 9.789, 11.311], [1.161, 7.996, 16.188], [6.145, 0.32, 14.15], [9.521, 4.463, 16.496], [7.741, 9.615, 18.344], [2.616, 3.916, 20.076], [5.888, 9.26, 14.206], [4.302, 8.858, 14.733], [6.324, 2.08, 13.721], [7.704, 5.573, 14.906], [3.928, 6.377, 18.709], [4.308, 2.99, 16.391], [1.6, 9.259, 14.866], [5.816, 8.83, 12.571], [6.678, 3.941, 13.031], [1.117, 6.386, 18.159], [6.27, 3.787, 16.545], [7.822, 4.3, 18.361], [6.301, 10.2, 18.999], [2.552, 3.223, 16.737], [7.99, 7.195, 15.867]]}, "run_times": ["melt and quench of 2 cells with the learned potential PET-MAD, 64 runs (169 atoms): 3,645 to 6,798 s each on 4 vCPUs (AMD EPYC).", "r²SCAN relaxation, 128 runs (169 atoms): 113 to 1,267 s each on 16 vCPUs (AMD EPYC, Intel Xeon).", "HSE06 single point, 4 runs (169 atoms): 490 to 841 s each on 16 vCPUs (AMD EPYC, Intel Xeon)."]}